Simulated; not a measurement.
{"step": "Ti(N(CH3)2)2Cl2* + AlCl3* → Ti(N(CH3)2)2Cl* + AlCl4*", "face": "Al₃Ti(110)", "about": "Part of a network of reactions for the thermal atomic layer deposition of Al3Ti on itself. The slab was cut from the crystal at rev-vdW-DF2's lattice (a = 3.833, c = 8.610 Å), and is 8.1 Å thick, with its lowest 57% of atoms held and Al outermost. In rev-vdW-DF2 it had the lowest surface energy of 23 endings of 9 low-index faces that aren't polar, each in its smallest cell, at chemical potentials midway between those of the film's equilibria with its two neighbouring solids. In rev-vdW-DF2's tests of this slab with Cl, CO and an adatom, a finer k-mesh than the energies' moved an energy of adsorption by up to 0.03 eV (1.9%), a wider cell (where the site was the same) by 0.007 eV (0.5%), and more held layers by 0.07 eV (4.5%), where the percentages are of those energies' mean size.", "method": "Plane-wave PAW DFT in our DFT code. rev-vdW-DF2 made the structures and vibrations, from starts that learned potentials proposed, and r²SCAN+rVV10, optB88-vdW and RPBE are single points on those structures. optB88-vdW is close kin to rev-vdW-DF2, so their agreement shows little, and RPBE has no dispersion, so it binds large fragments too weakly. A star marks what is adsorbed. Each fragment is alone in its cell on a clean face, where a film that grows is crowded and rough. Energies are electronic, with no zero-point energy unless they say so. The slab is Al88Ti24, with its lowest 64 atoms held, in a cell of 1.87 nm² by 27.5 Å, with a dipole correction. Its k-mesh is 2×2 shifted for structures and 2×2 shifted for energies, which are extrapolated from a Gaussian smearing of 0.2 eV. Each energy had a search for lower electronic states. rev-vdW-DF2's also tested for a magnet, and the other methods have spin only where it found one. Wavenumbers are with the slab held still, so by the reduced mass the stretch of a bond to one of its atoms is too low, by up to about half where that atom is much the lighter. Reactants and products are each at their lowest found, and apart, from runs that aren't among those timed here. For a metal complex that any cycle doses, a whole silane, H2, O2, O3 and N2O, that is only among the forms in which it lands from the gas. Atoms count as bonded within 1.22 times the sum of their covalent radii plus 0.1 Å, and hollows of different stacking aren't told apart.", "search": "The learned potential PET-MAD began 18 scans and 40 guesses with the bonds half made, and refined the lowest, which it also tried at 24 other places. Another learned potential climbed from 32 copies of the lowest tops. DFT tried 1 of the lowest paths, and a lower one may exist. Moves between sites and conformers are taken to be faster than the step. One calculator jumped between all these structures, which is the likely cause of any warning on its trajectory's energy.", "known_errors": ["Against 15 barriers of small molecules on Ru, Rh, Ir and NiAl, derived from measurements (three are those of functionals that match molecular beams, one of them RPBE), the mean absolute error was 0.41 eV (46% of the mean size) in rev-vdW-DF2, 0.50 (55%) in r²SCAN+rVV10, 0.35 (39%) in optB88-vdW and 0.16 (18%) in RPBE. On average rev-vdW-DF2 put the 7 from the gas 0.56 eV (77%) too low, the 5 splittings on the surface 0.29 eV (31%) too low and the 3 recombinations 0.28 eV (22%) too high. In rev-vdW-DF2, 29 differences between them of over 0.2 eV (0.87 on average) were 58% off, and 86% had the right sign. So rev-vdW-DF2 missed our pass mark (0.2 eV and 25%, with differences under 50% off and 85% right in sign). RPBE met it. Trends between faces are barely tested. No measured case had a halogen, a precursor or a large ligand, or was on Mo or a silicide.", "In all 26 whole reactions that were checked against tabulated enthalpies (of metal halides, carbonyls and RuO₄), all four methods put the way from the gaseous precursor to the film too far uphill, by a mean 1.6 to 1.9 eV a molecule (47% to 57% of the mean size). Their spread doesn't show this error, and how it's shared among the steps is unknown.", "A random 162 steps were searched again on PET-MAD alone, about three times as hard and from another seed. In rev-vdW-DF2 its top was over 0.1 eV lower (about 14% of a typical barrier) in 24, and that much higher in 11. Only 10 of the lower ones were converged saddles that lead to the products, and those were at most 0.5 eV lower.", "As a test of the program alone, VASP made r²SCAN+rVV10 single points on the same structures for 1099 steps of smaller fragments without spin. Its barriers differed from our DFT code's by a mean 0.004 eV (0.6% of their mean size), and by at most 0.03."], "outcome": "The top is a saddle that was converged on DFT's forces, with a negative curvature along its mode. DFT relaxations from its two sides gave the structures before and after it. Those could stop at 0.05 eV/Å, so either may be a shelf and no true minimum.", "top_above_the_reactants_eV": {"rev-vdW-DF2": 0.7, "r²SCAN+rVV10": 0.74, "optB88-vdW": 0.72, "RPBE": 0.8, "range": "0.10 eV, 14% of their mean size (0.04 eV without RPBE)"}, "reaction_energy_eV": {"rev-vdW-DF2": 0.48, "r²SCAN+rVV10": 0.52, "optB88-vdW": 0.49, "RPBE": 0.34, "range": "0.18 eV, 39% of their mean size (0.04 eV without RPBE)", "signs": "agree"}, "rates": {"about": "By transition-state theory, at kT/h over the highest in free energy of the top and the two sides, with no tunnelling, diffusion or count of equivalent paths. Where two fragments meet, a constant is per site, and is to be multiplied by both coverages. The adsorbate's atoms vibrate harmonically on a rigid slab, with imaginary modes and those under 50 cm⁻¹ raised to that, which understates the entropy of what is loosely bound.", "°C": [200, 300, 400], "forward": {"rev-vdW-DF2_zero_point_change_to_the_top_eV": -0.05, "rev-vdW-DF2_prefactor_over_the_top_at_300_°C_per_s": "9.1e+12", "log10_rate_constant_per_s": {"rev-vdW-DF2": [6.0, 7.3, 8.1], "r²SCAN+rVV10": [5.5, 6.9, 7.8], "optB88-vdW": [5.8, 7.1, 8.0], "RPBE": [4.9, 6.4, 7.4], "range": [1.1, 0.9, 0.7], "range_without_RPBE": [0.5, 0.4, 0.3]}}, "backward": {"rev-vdW-DF2_zero_point_change_to_the_top_eV": 0.0, "rev-vdW-DF2_prefactor_over_the_top_at_300_°C_per_s": "8.3e+11", "log10_rate_constant_per_s": {"rev-vdW-DF2": [9.5, 9.9, 10.2], "r²SCAN+rVV10": [9.5, 9.9, 10.2], "optB88-vdW": [9.5, 9.9, 10.2], "RPBE": [6.9, 7.8, 8.4], "range": [2.6, 2.1, 1.8], "range_without_RPBE": [0.0, 0.0, 0.0]}}}, "in_rev-vdW-DF2": {"apart": {"Ti(N(CH3)2)2Cl2*": "Ti to 4 Al and 1 Ti; N to 1 Al (×2); Cl to 1 Al (×2)", "AlCl3*": "Al to 4 Al and 1 Ti; Cl to 1 Al (×2)", "AlCl4*": "Al to 4 Al and 1 Ti; Cl to 1 Al (×4)", "Ti(N(CH3)2)2Cl*": "Ti to 4 Al and 1 Ti; N to 1 Al (×2)"}, "along_the_path": {"before": {"eV_against_the_top_on_the_structures_mesh": -0.09, "parting_Ti1–Cl20_Å": 2.56, "forming_Cl20–Al22_Å": 3.25, "bonded": "Ti to 4 Al and 1 Ti; N to 1 Al; Cl to 1 Al (×5); Al to 4 Al and 1 Ti"}, "top": {"eV_against_the_top_on_the_structures_mesh": 0.0, "parting_Ti1–Cl20_Å": 3.02, "forming_Cl20–Al22_Å": 2.7, "bonded": "Ti to 4 Al and 1 Ti; N to 1 Al; Cl to 1 Al (×5); Al to 4 Al and 1 Ti"}, "after": {"eV_against_the_top_on_the_structures_mesh": -0.38, "parting_Ti1–Cl20_Å": 3.92, "forming_Cl20–Al22_Å": 2.23, "bonded": "Ti to 4 Al and 1 Ti; N to 1 Al; Cl to 1 Al (×4); Al to 4 Al and 1 Ti; Cl to 2 Al"}}, "at_the_top": {"bonds_to_the_slab_Å": {"Ti1–Al(s)": [2.87, 3.06, 3.09, 3.21], "Ti1–Ti(s)": [2.92], "N15–Al(s)": [1.99], "Cl20–Al(s)": [2.33], "Cl21–Al(s)": [2.48], "Al22–Ti(s)": [2.71], "Al22–Al(s)": [2.83, 2.91, 2.92, 3.01], "Cl23–Al(s)": [2.34], "Cl24–Al(s)": [2.48], "Cl25–Al(s)": [2.42]}, "own_bonds_Å": {"Ti1–C2": 2.67, "Ti1–N6": 1.89, "C2–N6": 1.46, "N6–C7": 1.45, "Ti1–N15": 2.15, "C11–N15": 1.48, "N15–C16": 1.48, "Ti1–Cl21": 2.4, "Cl20–Al22": 2.7, "Al22–Cl23": 2.5, "Al22–Cl24": 2.35, "Al22–Cl25": 2.37}, "bader_charge_e": -2.59, "bader_charges_e": {"Ti1": 1.44, "C2": 0.3, "N6": -1.09, "C7": 0.33, "C11": 0.29, "N15": -1.35, "C16": 0.29, "Cl20": -0.83, "Cl21": -0.74, "Al22": 1.23, "Cl23": -0.85, "Cl24": -0.85, "Cl25": -0.85}, "work_function_eV": {"clean": 4.31, "with_it": 4.13}, "d_band_centre_of_the_bonded_atoms_when_clean_eV": 1.23, "largest_move_of_a_slab_atom_Å": 0.16, "wavenumbers_cm-1": "86i 56 61 65 68 79 86 108 115 125 130 133 135 151 153 158 160 169 179 189 195 205 209 217 225 243 256 259 286 291 293 305 314 326 329 380 427 483 561 886 896 1007 1031 1042 1067 1083 1096 1120 1126 1195 1227 1379 1381 1400 1403 1409 1415 1422 1422 1434 1436 1449 1458 2870 2882 2886 2897 2928 2936 2940 2951 2956 2982 2997 3006", "structure_Å": "Ti1 0.00 0.00 1.71; C2 -0.49 0.86 4.18; H3 -0.17 1.75 4.76; H4 -1.33 0.37 4.72; H5 0.35 0.14 4.18; N6 -0.90 1.23 2.83; C7 -2.06 2.10 2.85; H8 -1.80 3.09 3.27; H9 -2.46 2.24 1.84; H10 -2.86 1.66 3.48; C11 2.21 1.95 2.75; H12 1.52 2.70 2.35; H13 3.24 2.30 2.59; H14 2.04 1.86 3.84; N15 2.02 0.64 2.08; C16 2.95 -0.32 2.73; H17 3.98 0.08 2.71; H18 2.93 -1.29 2.22; H19 2.67 -0.48 3.78; Cl20 -2.65 -1.29 2.36; Cl21 0.40 -2.26 2.39; Al22 -5.16 -1.68 1.45; Cl23 -7.46 -2.10 2.34; Cl24 -5.36 0.44 2.44; Cl25 -4.77 -3.81 2.42; Ti(s) -0.21 -0.02 -1.21; Al(s) 2.24 0.82 0.12; Al(s) -2.61 -0.89 0.07; Al(s) 0.03 2.52 -0.04; Al(s) -0.40 -2.58 0.06; Ti(s) -5.01 -1.71 -1.26; Al(s) -7.45 -2.56 0.04; Al(s) -4.79 0.85 0.07; Al(s) -5.21 -4.26 0.08"}}, "notes": ["Whatever has over nine atoms other than H is in a wider cell than the rest. Each energy is taken against its own cell's clean slab.", "Past the top further bonds part, to give Ti(N(CH3)2)2Cl* + AlCl3* + Cl*, so the path doesn't end at the equation's products, and any backward rate follows only from detailed balance."], "run_times": ["a search for a fragment's poses with the learned potential PET-MAD (133 atoms): 1,255 s on 16 vCPUs (AMD EPYC).", "a search for a step's saddles with the learned potential PET-MAD (137 atoms): 2,413 s on 16 vCPUs (AMD EPYC).", "rev-vdW-DF2 search for a saddle and its ends in our DFT code, with the learned potential PET-MAD choosing the steps (137 atoms): 666 s on 16 vCPUs (AMD EPYC).", "rev-vdW-DF2 relaxation of a slab in our DFT code (112 atoms): 39 s on 16 vCPUs (AMD EPYC).", "rev-vdW-DF2 single point on a slab in our DFT code, with a search for lower electronic states, 3 runs (112 to 137 atoms): 21 to 708 s each on 16 vCPUs (AMD EPYC, Intel Xeon).", "r²SCAN+rVV10 single point on a slab in our DFT code, with a search for lower electronic states, 2 runs (112 to 137 atoms): 121 to 442 s each on 16 vCPUs (AMD EPYC, Intel Xeon).", "optB88-vdW single point on a slab in our DFT code, with a search for lower electronic states, 2 runs (112 to 137 atoms): 41 to 82 s each on 16 vCPUs (AMD EPYC).", "RPBE single point on a slab in our DFT code, with a search for lower electronic states, 2 runs (112 to 137 atoms): 27 to 31 s each on 16 vCPUs (AMD EPYC).", "searches for saddles and their ends with a learned potential, and not DFT (137 atoms): 28 s on one shared H100.", "rev-vdW-DF2 force constants of an adsorbate by finite differences in our DFT code, 5 runs (137 atoms): 662 to 925 s each on 16 vCPUs (AMD EPYC, Intel Xeon)."]}